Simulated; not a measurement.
{"material": "P-3m1 Ag₂F(01-11) on Fm-3m NiSi₂(111)", "family": "joints between two conductors", "design": {"substrate": "NiSi2", "film": "Ag2F", "fit": 1}, "method": "One abrupt interface between two stoichiometric slabs in vacuum, at 0 K, with the film strained to the substrate. Indices are on the axes of each space group's standard setting. Each crystal was relaxed beforehand in r²SCAN+rVV10 in VASP. The learned potential PET-MAD ranked its faces and endings, and with D3 chose the arrangement, and but for magnetic metals and some other magnets set the film's thinning and inner displacements and each slab's far face, which DFT holds as they are. r²SCAN+rVV10 in our DFT code (PAW, 480 eV, dipole correction) relaxed up to 6 Å on each side of the interface, and the same atoms of each slab alone, for up to three pairs of endings. The values are those of the pair with the highest work of separation less the cost of its two cuts, which is the potential's less what the bare slabs gain in DFT.", "check_against_measurements": {"summary": "The works were compared with published values for 30 pairs. The 6 pairs of solid elements, whose values rest on estimated surface energies, were 0.27 J/m² off (root mean square), but the 24 of a metal on a carbide, nitride or boride, mostly measured as liquid drops and then raised by 28% (the median by which the solid metals' calculated surface energies exceed their liquids' measured surface tensions), were 1.3 J/m² too high on average, and their differences hardly beat predicting none (1.15 against 1.26 J/m²). The work functions of 41 faces, nearly all of elements, were 0.31 eV off, and 0.11 eV too low on average. Works between other compounds, and the distance, are unchecked. About a fifth of the library was added after this comparison: most of its magnets, ordered alloys and semimetals, every crystal of over 24 atoms, and those with Pr, Nd or a noble gas.", "properties": {"work of separation": {"bar": "missed, with an error in a change of 1.18 J/m², against a bar of 0.45 and 1.44 for predicting no change", "least_change_taken_as_resolved": "1.45 J/m²"}, "contact potential": {"bar": "missed, with an error in a change of 0.41 eV, against a bar of 0.30 and 0.82 for predicting no change", "least_change_taken_as_resolved": "0.45 eV"}}}, "warnings": ["Nothing tests how far the two crystals would react in time, or whether this interface could be grown. Other faces, endings or oxygen contents can give very different values."], "caution": "Some of these results are doubtful; see the notes after them.", "substrate": {"formula": "NiSi2", "space_group": "Fm-3m", "lattice_lengths_A": [5.375, 5.375, 5.375], "face": "(111)", "cells_in_the_ending": 1, "outer_planes_before_relaxing": "Si, Ni at 0.8 Å, Si at 1.6 Å", "on_the_relaxed_bare_face": "each element's outermost atom lies at a depth of 0.0 Å for Si and 0.7 Å for Ni", "bare_work_function_eV": 4.66}, "film": {"formula": "Ag2F", "space_group": "P-3m1", "lattice_lengths_A": [2.97, 2.97, 5.714], "face": "(01-11)", "cells_in_the_ending": 1, "outer_planes_before_relaxing": "Ag₂F, Ag₂F at 2.4 Å", "on_the_relaxed_bare_face": "each element's outermost atom lies at a depth of 0.0 Å for F and 0.0 Å for Ag", "note": "The lattice lengths are the unstrained crystal's, and the bare levels the strained film's.", "bare_work_function_eV": 4.74}, "fit": "6 cells of Ag₂F(01-11) on 9 of NiSi₂(111), with [1-213] along [1-21], in 112.6 Å² and 198 atoms; the film is strained by +3.6% and −2.7% in the plane and −1.2% along its normal", "values": {"work_of_separation_J_per_m2": 1.76, "shortest_distance_across_A": 1.66, "contact_potential_eV": 0.08}, "standard_errors": {}, "definitions": {"work_of_separation_J_per_m2": "The energy to part the interface into two relaxed slabs, with the film still strained.", "shortest_distance_across_A": "The shortest distance between an atom of the substrate and one of the film.", "contact_potential_eV": "The film's work function less the substrate's, on the bare faces that join."}, "search": ["the learned potential PET-MAD, with D3's dispersion, relaxed 32 placings, and has a work of separation of 1.96 J/m² for this one", "NiSi₂ ends, before relaxing and in one cell of its face, in Si, Ni at 0.8 Å, Si at 1.6 Å", "Ag₂F ends, before relaxing and in one cell of its face, in Ag₂F, Ag₂F at 2.4 Å"], "other_endings": [], "bonding": "shortest distance across 1.66 Å (F–Si, the film's atom first); contacts within 1.17 times their covalent radii and 0.7 Å of both atoms' shortest: F–Si 2.7 per nm² at 1.66–1.70 Å, Ag–Si 13.3 per nm² at 2.44–2.97 Å, Ag–Ni 6.2 per nm² at 2.67–2.99 Å", "structure": {"cell_A": [[0.0, 6.582, 0.0], [-17.102, -3.291, 0.0], [0.0, 0.0, 35.84]], "symbols": "Si Ni Si Si Ni Si Si Ni Si Si Ni Si Si Ni Si Si Ni Si Si Ni Si Si Ni Si Si Ni Si Si Ni Si Si Ni Si Si Ni Si Si Ni Si Si Ni Si Si Ni Si Si Ni Si Si Ni Si Si Ni Si Si Ni Si Si Ni Si Si Ni Si Si Ni Si Si Ni Si Si Ni Si Si Ni Si Si Ni Si Si Ni Si Si Ni Si Si Ni Si Si Ni Si Si Ni Si Si Ni Si Si Ni Si Si Ni Si Si Ni Si Si Ni Si Ag F Ag Ag F Ag Ag F Ag Ag F Ag Ag F Ag Ag F Ag Ag F Ag Ag F Ag Ag F Ag Ag F Ag Ag F Ag Ag F Ag Ag F Ag Ag F Ag Ag F Ag Ag F Ag Ag F Ag Ag F Ag Ag F Ag Ag F Ag Ag F Ag Ag F Ag Ag F Ag Ag F Ag Ag F Ag Ag F Ag Ag F Ag Ag F Ag Ag F Ag Ag F Ag", "substrate_atoms": 108, "positions_from_the_learned_potential_A": [[-15.2, 2.2, 6.73], [-15.21, 0.0, 7.49], [-13.3, 1.1, 8.21], [-15.2, 0.0, 9.77], [-13.3, 1.1, 10.57], [-15.2, 2.2, 11.32], [-13.3, 1.1, 12.88], [-15.2, 2.18, 13.65], [-15.21, 0.01, 14.48], [-15.19, 2.21, 16.01], [-15.24, 0.03, 16.8], [-13.29, 1.17, 17.39], [-11.4, 2.2, 6.73], [-11.4, 0.0, 7.49], [-9.5, 1.1, 8.21], [-11.4, 0.0, 9.77], [-9.5, 1.1, 10.57], [-11.4, 2.2, 11.32], [-9.51, 1.11, 12.88], [-11.4, 2.21, 13.65], [-11.41, 0.01, 14.4], [-11.39, 2.24, 16.01], [-11.42, 0.04, 16.67], [-9.47, 1.12, 17.43], [-13.3, -1.09, 6.73], [-13.3, 3.3, 7.49], [-11.4, -2.19, 8.21], [-13.3, 3.29, 9.77], [-11.4, -2.19, 10.57], [-13.3, -1.1, 11.32], [-11.42, -2.18, 12.88], [-13.32, -1.08, 13.65], [-13.3, 3.3, 14.4], [-13.32, -1.07, 16.03], [-13.31, 3.35, 16.64], [-11.39, -2.15, 17.55], [-7.6, 2.2, 6.73], [-7.6, 0.0, 7.49], [-5.7, 1.1, 8.21], [-7.6, 0.0, 9.77], [-5.7, 1.1, 10.57], [-7.6, 2.2, 11.32], [-5.7, 1.09, 12.87], [-7.6, 2.21, 13.63], [-7.6, 0.01, 14.33], [-7.6, 2.23, 15.98], [-7.6, 0.03, 16.56], [-5.7, 1.07, 17.45], [-9.5, -1.09, 6.73], [-9.5, 3.3, 7.49], [-7.6, 4.39, 8.21], [-9.5, 3.29, 9.77], [-7.6, 4.39, 10.57], [-9.5, -1.1, 11.32], [-7.6, 4.4, 12.87], [-9.51, -1.09, 13.62], [-9.5, 3.31, 14.41], [-9.52, -1.06, 15.95], [-9.49, 3.33, 16.69], [-7.59, 4.47, 17.42], [-3.8, 2.2, 6.73], [-3.8, 0.0, 7.49], [-1.9, 1.1, 8.21], [-3.8, 0.0, 9.77], [-1.9, 1.1, 10.57], [-3.8, 2.2, 11.32], [-1.9, 1.09, 12.88], [-3.81, 2.17, 13.65], [-3.8, -0.03, 14.41], [-3.83, 2.11, 16.01], [-3.78, -0.09, 16.72], [-1.88, 1.04, 17.5], [-5.7, -1.09, 6.73], [-5.7, 3.3, 7.49], [-3.8, 4.39, 8.21], [-5.7, 3.29, 9.77], [-3.8, 4.39, 10.57], [-5.7, -1.1, 11.32], [-3.8, 4.37, 12.88], [-5.69, 5.48, 13.63], [-5.7, 3.29, 14.42], [-5.7, -1.09, 15.97], [-5.7, 3.3, 16.71], [-3.77, 4.3, 17.41], [-0.0, 2.2, 6.73], [-0.0, 0.0, 7.49], [-15.2, -2.19, 8.21], [-0.0, 0.0, 9.77], [-15.2, -2.19, 10.57], [-0.0, 2.2, 11.32], [-15.2, -2.2, 12.88], [-17.09, -1.11, 13.63], [-17.1, 3.28, 14.39], [-17.09, -1.14, 15.99], [-17.09, 3.24, 16.66], [-15.23, -2.2, 17.54], [-1.9, 5.49, 6.73], [-1.9, 3.3, 7.49], [-0.0, 4.39, 8.21], [-1.9, 3.29, 9.77], [-0.0, 4.39, 10.57], [-1.9, 5.49, 11.32], [-17.09, 1.09, 12.88], [-1.9, 5.48, 13.63], [-1.9, 3.27, 14.35], [-1.89, 5.44, 15.98], [-1.92, 3.19, 16.59], [-0.11, 4.38, 17.45], [-9.5, 2.6, 29.03], [-10.48, 0.39, 29.11], [-8.59, -1.29, 28.92], [-10.7, 1.23, 26.74], [-8.85, -0.41, 26.63], [-9.81, 3.92, 26.58], [-9.04, 0.4, 24.4], [-10.02, -1.84, 24.34], [-8.15, 3.05, 24.27], [-10.19, -1.07, 21.97], [-8.43, 3.86, 21.95], [-9.27, 1.53, 21.91], [-9.08, 3.92, 19.37], [-7.71, 2.16, 20.0], [-10.63, -0.2, 19.28], [-12.35, 2.05, 29.03], [-13.33, -0.16, 29.11], [-11.44, -1.84, 28.92], [-13.55, 0.68, 26.74], [-11.7, -0.96, 26.63], [-12.66, 3.37, 26.58], [-11.89, -0.15, 24.4], [-12.87, -2.39, 24.34], [-11.0, 2.5, 24.27], [-13.17, -1.58, 22.25], [-11.29, 3.38, 22.15], [-12.1, 1.03, 21.93], [-11.73, 3.92, 19.96], [-10.57, 2.0, 20.05], [-13.35, -0.5, 19.87], [-15.2, 1.51, 29.03], [-16.18, -0.71, 29.11], [-14.29, -2.39, 28.92], [-16.4, 0.13, 26.74], [-14.55, -1.5, 26.63], [-15.51, 2.82, 26.58], [-14.74, -0.7, 24.4], [-15.72, -2.94, 24.34], [-13.85, 1.95, 24.27], [-16.05, -1.96, 22.02], [-13.92, 2.71, 21.83], [-15.07, 0.63, 21.97], [-14.5, 3.61, 19.79], [-13.07, 1.63, 18.98], [-16.04, -0.6, 19.48], [-0.95, 4.25, 29.03], [-1.92, 2.03, 29.11], [-0.04, 0.36, 28.92], [-2.15, 2.88, 26.74], [-0.3, 1.24, 26.63], [-1.26, 5.57, 26.58], [-0.49, 2.04, 24.4], [-1.47, -0.19, 24.34], [-16.7, 1.4, 24.27], [-1.73, 0.76, 22.02], [-17.05, 2.48, 21.94], [-0.82, 3.52, 21.97], [-0.16, 0.23, 19.45], [-15.55, 1.61, 19.84], [-1.92, 2.34, 19.7], [-3.8, 3.7, 29.03], [-4.78, 1.48, 29.11], [-2.89, -0.19, 28.92], [-5.0, 2.33, 26.74], [-3.15, 0.69, 26.63], [-4.11, 5.02, 26.58], [-3.34, 1.49, 24.4], [-4.32, -0.74, 24.34], [-2.45, 4.15, 24.27], [-4.52, 0.05, 22.12], [-2.7, 5.05, 21.45], [-3.69, 2.78, 21.91], [-3.06, -0.14, 19.49], [-0.81, 4.51, 19.0], [-5.34, 1.23, 19.84], [-6.65, 3.15, 29.03], [-7.63, 0.94, 29.11], [-5.74, -0.74, 28.92], [-7.85, 1.78, 26.74], [-6.0, 0.14, 26.63], [-6.96, 4.47, 26.58], [-6.19, 0.95, 24.4], [-7.17, -1.29, 24.34], [-5.3, 3.6, 24.27], [-7.34, -0.58, 21.95], [-5.48, 4.38, 21.51], [-6.54, 2.18, 22.09], [-6.2, 4.12, 19.4], [-3.62, 4.05, 19.07], [-7.8, -0.06, 19.19]], "relaxed_positions_A": [[-15.2, 2.2, 6.73], [-15.21, 0.0, 7.49], [-13.3, 1.1, 8.21], [-15.2, 0.0, 9.77], [-13.3, 1.1, 10.57], [-15.2, 2.2, 11.32], [-13.3, 1.11, 12.89], [-15.2, 2.19, 13.65], [-15.22, 0.01, 14.48], [-15.21, 2.23, 16.05], [-15.25, 0.04, 16.79], [-13.31, 1.18, 17.39], [-11.4, 2.2, 6.73], [-11.4, 0.0, 7.49], [-9.5, 1.1, 8.21], [-11.4, 0.0, 9.77], [-9.5, 1.1, 10.57], [-11.4, 2.2, 11.32], [-9.51, 1.12, 12.89], [-11.4, 2.22, 13.66], [-11.41, 0.02, 14.42], [-11.4, 2.27, 16.05], [-11.43, 0.06, 16.67], [-9.49, 1.14, 17.47], [-13.3, -1.09, 6.73], [-13.3, 3.3, 7.49], [-11.4, -2.19, 8.21], [-13.3, 3.29, 9.77], [-11.4, -2.19, 10.57], [-13.3, -1.1, 11.32], [-11.42, -2.18, 12.89], [-13.32, -1.07, 13.65], [-13.31, 3.32, 14.42], [-13.33, -1.04, 16.04], [-13.32, 3.37, 16.66], [-11.42, -2.12, 17.54], [-7.6, 2.2, 6.73], [-7.6, 0.0, 7.49], [-5.7, 1.1, 8.21], [-7.6, 0.0, 9.77], [-5.7, 1.1, 10.57], [-7.6, 2.2, 11.32], [-5.72, 1.1, 12.88], [-7.61, 2.22, 13.64], [-7.6, 0.01, 14.37], [-7.61, 2.25, 16.02], [-7.6, 0.05, 16.59], [-5.71, 1.08, 17.46], [-9.5, -1.09, 6.73], [-9.5, 3.3, 7.49], [-7.6, 4.39, 8.21], [-9.5, 3.29, 9.77], [-7.6, 4.39, 10.57], [-9.5, -1.1, 11.32], [-7.6, 4.4, 12.88], [-9.51, -1.09, 13.62], [-9.5, 3.32, 14.46], [-9.53, -1.05, 15.98], [-9.5, 3.36, 16.74], [-7.58, 4.48, 17.48], [-3.8, 2.2, 6.73], [-3.8, 0.0, 7.49], [-1.9, 1.1, 8.21], [-3.8, 0.0, 9.77], [-1.9, 1.1, 10.57], [-3.8, 2.2, 11.32], [-1.9, 1.09, 12.89], [-3.82, 2.17, 13.65], [-3.8, -0.02, 14.44], [-3.83, 2.14, 16.03], [-3.78, -0.06, 16.73], [-1.9, 1.07, 17.5], [-5.7, -1.09, 6.73], [-5.7, 3.3, 7.49], [-3.8, 4.39, 8.21], [-5.7, 3.29, 9.77], [-3.8, 4.39, 10.57], [-5.7, -1.1, 11.32], [-3.8, 4.38, 12.89], [-5.7, 5.48, 13.64], [-5.71, 3.29, 14.45], [-5.71, -1.09, 16.01], [-5.7, 3.31, 16.73], [-3.77, 4.32, 17.42], [-0.0, 2.2, 6.73], [-0.0, 0.0, 7.49], [-15.2, -2.19, 8.21], [-0.0, 0.0, 9.77], [-15.2, -2.19, 10.57], [-0.0, 2.2, 11.32], [-15.2, -2.2, 12.88], [-17.09, -1.11, 13.62], [-17.1, 3.29, 14.43], [-17.1, -1.12, 15.99], [-17.11, 3.28, 16.7], [-15.23, -2.18, 17.54], [-1.9, 5.49, 6.73], [-1.9, 3.3, 7.49], [-0.0, 4.39, 8.21], [-1.9, 3.29, 9.77], [-0.0, 4.39, 10.57], [-1.9, 5.49, 11.32], [-17.09, 1.09, 12.89], [-1.89, 5.48, 13.64], [-1.9, 3.26, 14.38], [-1.89, 5.46, 16.01], [-1.92, 3.23, 16.6], [-0.12, 4.39, 17.49], [-9.48, 2.58, 29.07], [-10.45, 0.36, 29.15], [-8.57, -1.31, 28.96], [-10.68, 1.21, 26.78], [-8.83, -0.43, 26.67], [-9.79, 3.9, 26.62], [-9.02, 0.37, 24.44], [-10.0, -1.86, 24.38], [-8.13, 3.03, 24.31], [-10.2, -1.09, 22.02], [-8.4, 3.85, 22.03], [-9.28, 1.53, 21.99], [-9.01, 3.99, 19.51], [-7.74, 2.14, 20.07], [-10.61, -0.26, 19.32], [-12.33, 2.03, 29.07], [-13.3, -0.19, 29.15], [-11.42, -1.86, 28.96], [-13.53, 0.66, 26.78], [-11.68, -0.98, 26.67], [-12.64, 3.35, 26.62], [-11.87, -0.17, 24.44], [-12.85, -2.41, 24.38], [-10.98, 2.48, 24.31], [-13.14, -1.62, 22.28], [-11.27, 3.36, 22.18], [-12.12, 1.01, 21.99], [-11.71, 3.85, 19.93], [-10.67, 1.89, 20.13], [-13.31, -0.56, 19.89], [-15.18, 1.48, 29.07], [-16.16, -0.73, 29.15], [-14.27, -2.41, 28.96], [-16.38, 0.11, 26.78], [-14.53, -1.53, 26.67], [-15.49, 2.8, 26.62], [-14.72, -0.72, 24.44], [-15.7, -2.96, 24.38], [-13.83, 1.93, 24.31], [-16.02, -2.01, 22.04], [-13.94, 2.71, 21.91], [-15.03, 0.58, 22.01], [-14.5, 3.58, 19.8], [-13.09, 1.58, 19.0], [-16.0, -0.61, 19.5], [-0.93, 4.22, 29.07], [-1.9, 2.01, 29.15], [-0.02, 0.33, 28.96], [-2.13, 2.85, 26.78], [-0.28, 1.21, 26.67], [-1.23, 5.54, 26.62], [-0.47, 2.02, 24.44], [-1.45, -0.22, 24.38], [-16.68, 1.38, 24.31], [-1.7, 0.72, 22.04], [-17.04, 2.38, 22.07], [-0.79, 3.44, 22.02], [-0.16, 0.26, 19.53], [-15.56, 1.59, 19.92], [-1.94, 2.35, 19.73], [-3.78, 3.68, 29.07], [-4.75, 1.46, 29.15], [-2.87, -0.21, 28.96], [-4.98, 2.3, 26.78], [-3.13, 0.67, 26.67], [-4.09, 4.99, 26.62], [-3.32, 1.47, 24.44], [-4.3, -0.77, 24.38], [-2.43, 4.12, 24.31], [-4.52, 0.04, 22.12], [-2.7, 5.0, 21.59], [-3.67, 2.74, 21.97], [-3.0, -0.13, 19.56], [-0.81, 4.52, 19.04], [-5.25, 1.35, 19.84], [-6.63, 3.13, 29.07], [-7.6, 0.91, 29.15], [-5.72, -0.76, 28.96], [-7.83, 1.76, 26.78], [-5.98, 0.12, 26.67], [-6.94, 4.44, 26.62], [-6.17, 0.92, 24.44], [-7.15, -1.32, 24.38], [-5.28, 3.57, 24.31], [-7.36, -0.56, 22.0], [-5.47, 4.4, 21.68], [-6.51, 2.17, 22.12], [-6.2, 4.22, 19.53], [-3.65, 4.12, 19.08], [-7.75, -0.03, 19.25]], "largest_force_eV_per_A": 0.028}, "notes_on_the_results": {"warnings": ["The joined cell has rearranged, moving an atom of F in Ag₂F by 1.5 Å, and another search could end elsewhere."]}, "run_times": ["structure search with the learned potential PET-MAD and D3 (198 atoms): 259 s on 16 vCPUs (AMD EPYC).", "r²SCAN+rVV10 relaxation of a slab in our DFT code, 3 runs (90 to 198 atoms): 183 to 1,281 s each on 16 vCPUs (Intel Xeon).", "r²SCAN+rVV10 single point of a slab in our DFT code, 3 runs (90 to 198 atoms): 169 to 866 s each on 16 vCPUs (Intel Xeon)."]}